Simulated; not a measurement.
{"property": "adsorption energy", "adsorbate": "EtCOOH", "adsorbate_name": "propionic acid", "adsorbate_formula": "C3H6O2", "surface": "α-quartz SiO₂(0001) with 9.7 geminal silanols per nm²", "series": ["Adsorption of the carboxylic acids, RCOOH, on α-quartz SiO₂(0001) with 9.7 geminal silanols per nm², changing the group R", "Adsorption of ethyl compounds, EtX, on α-quartz SiO₂(0001) with 9.7 geminal silanols per nm², changing the head group X", "Adsorption of EtCOOH on hydroxylated SiO₂, changing its form and face"], "definition": "The energy of the slab with one adsorbate, less those of the relaxed clean slab and the free adsorbate, so that a negative one means binding. It has no zero-point, thermal or spin–orbit term.", "method": "Plane-wave PAW DFT, with a dipole correction and Gaussian smearing of 0.01 eV, extrapolated to none. r²SCAN+rVV10 relaxed the slabs at a cutoff of 570 eV with the Γ point. rev-vdW-DF2, RPBE-D3, HSE06-D3 and ωB97M-V are self-consistent single points on those structures, at 510 eV (570 for ωB97M-V). D3 is the dftd3 library's, with zero damping for RPBE and Becke–Johnson damping for HSE06. The free adsorbate is in a box, at Γ, relaxed from a conformer that the learned potential OrbMol chose. The DFT code's cutoffs are the middle of a smooth edge, and its single points have its search for lower electronic states. The slab's runs have no spin, and that with the adsorbate was tested for a magnetic state.", "slab": "The slab was cut from the bulk crystal, with five planes of Si. Its lowest layers are held at the bulk's places, and their cut bonds are capped with OH. Its top was annealed with the learned potential PET-MAD-S 1.6, and r²SCAN+rVV10 then chose among several forms. Its cell has 35 Si, 84 O and 28 H, and one adsorbate on one side, which is 0.70 per nm².", "search": "The learned potential PET-MAD with D3 and another learned potential proposed poses from 240 starts and 48 further moves. DFT took a few steps in 10 trials, and went on to relax 4. The search was for the whole molecule, and didn't look for its reactions, whose products may lie much lower. Starts were put in contact, so a barrier may lie between the gas and a structure here.", "known_errors": "Against 14 measured energies of small molecules on hydroxylated silica, r²SCAN+rVV10 failed our check. It missed them by 0.51 eV on average (95% of their mean), mostly binding too strongly, and changes between like cases by 0.30 eV (326%). The other methods' errors in the energies were 83% in rev-vdW-DF2, 78% in RPBE-D3, 101% in HSE06-D3 and 93% in ωB97M-V. All but one of those cases set a powder against the best site of a small patch of glass, which has deep hollows and strained Si. They leave out additions across a Si–O bond, by a rule made after the first results. On quartz, the one crystal, r²SCAN+rVV10's error was 5%. In 76 adsorptions of molecules on silicon and, less often, its oxide and nitride, mostly weak ones, the mean differences from our values corrected to CCSD(T) were 8% (0.05 eV) for r²SCAN+rVV10, 10% for rev-vdW-DF2, 12% for ωB97M-V, 15% for RPBE-D3 and 17% for HSE06-D3. In 70 random cases, two searches that were at least as thorough as this one differed by over 0.05 eV in five (by up to 1.2 eV, or about 50%), and in a sixth only one of them found a minimum with the molecule whole. So a lower structure is missed in a few per cent or more. In 25 cases, 1.3 to 2 times the area moved the energy by 0.02 eV on average (1%), and 0.19 at most. In 27 cases on nine crystalline faces, a slab half as thick again moved it by 0.01 eV on average (1%) and 0.08 at most, but on rutile TiO₂(110) the thickness moved it by up to 0.3 eV (12%).", "adsorption_energy_eV": {"r²SCAN+rVV10": -0.76, "rev-vdW-DF2": -0.67, "RPBE-D3": -0.55, "HSE06-D3": -0.74, "ωB97M-V": -0.7}, "agreement": "The 5 functionals agree on the sign. They span 0.21 eV, or 28% of r²SCAN+rVV10's value.", "log10_of_the_desorption_rate_per_s": {"about": "Only an estimate, which takes the binding energy for the barrier. Its prefactor of 1e16 per second is assumed, and could be off by two or three powers of ten. Each 0.1 eV of error in the energy is about another, and r²SCAN+rVV10 mostly binds too strongly, so the true rate is probably higher, and may lie outside the range. A reaction may come first.", "150 °C": {"r²SCAN+rVV10": 7, "range_over_the_functionals": [7, 9]}, "300 °C": {"r²SCAN+rVV10": 9, "range_over_the_functionals": [9, 11]}}, "in_r²SCAN+rVV10": {"geometry": {"about": "A bond here is a distance within 0.4 Å of the sum of two covalent radii, or 0.3 Å with H.", "binding": "No atom of it is within bonding distance of the surface. It donates 1 hydrogen bond and accepts 2 hydrogen bonds.", "hydrogen_bonds_ang": [{"adsorbate O–H···O": 1.65}, {"surface O–H···O": 1.72}, {"surface O–H···O": 1.78}], "height_of_its_lowest_O_over_the_outermost_O_ang": 1.58, "its_most_changed_bonds_free_and_adsorbed_ang": {"C–O": [[1.356, 1.311], [1.204, 1.231]], "O–H": [[0.968, 1.0]]}, "largest_move_in_the_slab_but_for_H_ang": {"O": 0.52}, "shortest_distance_to_its_periodic_images_ang": 8.97}, "parts_of_the_energy_eV": {"straining_the_slab": 0.64, "straining_the_adsorbate": 0.11, "joining_the_two_in_those_shapes": -1.51}, "rVV10's_term_within_the_whole_eV": -0.21, "bader_charges_e": {"net_on_the_adsorbate's_atoms": 0.02, "at_its_closest_bonds_before_and_after": {"adsorbate H (which had bonds to 1 O)": [0.59, 0.66], "surface O (which had bonds to 1 H and 1 Si)": [-1.47, -1.47], "surface H (which had bonds to 1 O)": [0.64, 0.66], "adsorbate O (which had bonds to 1 C)": [-1.23, -1.27]}}, "dipole_of_the_free_adsorbate_debye": 1.65, "shift_of_the_vacuum_level_on_adsorption_eV": -0.67, "other_relaxed_structures": [{"binding": "No atom of it is within bonding distance of the surface. It donates 1 hydrogen bond and accepts 2 hydrogen bonds.", "energy_from_the_same_zero_eV": -0.73}], "structure": {"about": "In Å, from the slab's nearest atom, with z along the outward normal.", "cell_ang": [[12.878, 0.0, 0.0], [-6.439, 11.153, 0.0], [0.0, 0.0, 30.0]], "adsorbate": ["C 4.32 2.47 3.07", "C 3.37 1.29 3.09", "C 2.26 1.36 2.09", "O 2.14 2.26 1.26", "O 1.42 0.35 2.17", "H 5.05 2.38 3.87", "H 4.86 2.53 2.13", "H 3.78 3.41 3.21", "H 3.90 0.35 2.91", "H 2.90 1.16 4.07", "H 0.77 0.35 1.41"], "nearest_atoms_of_the_slab": ["O 0.00 0.00 0.00", "H 3.29 3.29 0.52", "H 0.88 2.71 0.08", "H -0.94 0.17 -0.18", "O 3.92 3.72 -0.10", "O 0.26 2.89 -0.65", "Si 0.93 -0.55 -1.22", "O 5.31 1.45 -0.46", "O 1.80 -1.81 -0.67", "H 4.92 0.56 -0.37", "Si 4.64 2.74 -1.18", "O 2.10 0.47 -1.67", "H 7.31 1.81 -0.21", "O 4.57 -1.15 -0.22", "H 1.38 -2.65 -0.38", "H 3.62 -1.36 -0.29", "H 4.09 5.41 -0.27"]}}, "orbital_levels_from_the_vacuum_eV": {"about": "A thin slab's edges differ from a thick crystal's, and may be those of either face. An empty level within 1.2 eV of the vacuum is left out.", "r²SCAN+rVV10": {"clean_slab_over_the_whole_zone": {"highest_filled": -8.37, "lowest_empty": -1.91}, "free_adsorbate": {"highest_filled": -6.78}, "with_the_adsorbate_on_the_mesh": {"highest_filled": -7.63, "lowest_empty": -1.34, "shares_of_those_on_the_adsorbate": [0.65, 0.93]}}, "HSE06": {"clean_slab_over_the_whole_zone": {"highest_filled": -9.29, "lowest_empty": -1.64}, "free_adsorbate": {"highest_filled": -7.75}, "with_the_adsorbate_on_the_mesh": {"highest_filled": -8.54, "shares_of_those_on_the_adsorbate": [0.69]}}}, "runs_below": "They are those on the slab with its adsorbate, and any that ran out of memory. The references' had like inputs, and are left out with their warnings. The first steps were stopped after six on purpose, which the DFT code can call a failure.", "run_times": ["relaxations with a learned potential, and not DFT (158 atoms): 34 s on one shared H100.", "search for poses with the learned potential PET-MAD-S 1.6.0 and D3 (158 atoms): 2,435 s on 16 vCPUs (AMD EPYC).", "r²SCAN+rVV10 first steps from several poses in the DFT code, 3 runs (158 atoms): 166 to 274 s each on 8 vCPUs (AMD EPYC).", "r²SCAN+rVV10 relaxation, 4 runs (158 atoms): 192 to 603 s each on 8 vCPUs (AMD EPYC, Intel Xeon).", "r²SCAN+rVV10 single point, 2 runs (158 atoms): 102 to 446 s each on 8 vCPUs (AMD EPYC, Intel Xeon).", "rev-vdW-DF2 and RPBE single points (158 atoms): 60 s on 8 vCPUs (Intel Xeon).", "HSE06 single point (158 atoms): 682 s on 8 vCPUs (Intel Xeon).", "ωB97M-V single point (158 atoms): 1,748 s on 8 vCPUs (Intel Xeon)."]}